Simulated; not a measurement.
{"formula": "SrSn", "space_group": "Pnma", "property": "Bader charges", "method": {"name": "r²SCAN, with Bader's analysis of the density", "program": "our DFT code", "known_error": "In our tests on over 100 crystals, our DFT code's and VASP's mean charges of an element differed by 0.01 e in the median, and by about 0.3 e at most, in perchlorates, where our DFT code's match a calculation with all the electrons."}, "notes": ["A Bader charge is not an oxidation state: in a salt it's usually smaller, and in an alloy it also counts how the atoms share the space.", "Our own script averages the atoms' charges, and gives any maximum of the density on a bond between two like atoms of a non-metal or metalloid to those atoms.", "Electrons between the atoms, as in an electride, count as an atom's unless the density has a maximum there.", "The values leave out spin–orbit coupling."], "structure": {"cell": {"a": 9.468, "b": 4.522, "c": 6.506}, "sites": [["Sr", "4c", 0.1813, 0.25, 0.1185], ["Sn", "4c", 0.0427, 0.25, 0.6297]], "relaxed_in": "r²SCAN", "starting_structure": "a guess, made by putting other elements into another crystal's structure, and relaxing or resizing it with learned potentials"}, "values": {"mean_charges_e": {"Sr": 1.33, "Sn": -1.33}, "mean_basin_volumes_Å3": {"Sr": 22.9, "Sn": 46.8}}, "ground_state": {"method": "r²SCAN", "program": "our DFT code", "energy_above_hull_meV_per_atom": 16, "magnetic_order": "none"}, "notes_on_the_results": {"notes": ["The remaining notes are on the crystal's structure and ground state.", "The crystal lies 16 meV per atom above another structure of this formula, a measured one (COD 1541229) in space group Cmcm."]}, "run_times": {"this_property": ["Our DFT code, r²SCAN single point with Bader charges (8 atoms, 320 k-points): 26 s on 4 vCPUs (AMD EPYC)."]}}